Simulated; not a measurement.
{"formula": "Ga3O3(PO4)", "space_group": "R3m", "property": "point defect", "of": {"defect": "Mg on Ga's site"}, "method": {"name": "HSE06 supercell at one k-point, with the atoms held where r²SCAN left them after a search in PBEsol, and corrected for its size", "program": "VASP 6.6.1, with our DFT code for the band gap and the permittivities, and pydefect 0.10.1 for the correction", "known_error": "Only two deep acceptors' levels were checked, which were 0.06 and 0.13 eV deeper than measured; it binds localised holes less deeply than our study in r²SCAN, by up to 2 eV in the widest gaps."}, "notes": ["Charges from +1 to −1 were calculated, in a supercell of 88 atoms whose images lie 10.2 Å apart. There, at one mean-value k-point, away from Γ, VASP relaxed ten defect structures with PBEsol, and then, with r²SCAN, the best at each charge that the defect held. A relaxation stops, often at its first step in the second functional, once it is predicted to gain under 4 meV more in the first or 8 meV in the second, and that gain is counted. One that runs out of steps may have up to 50 meV left. The size correction (after Kumagai and Oba) uses a static permittivity of 7.6 to 9.4 by axis.", "Only the nearest neighbours are listed, so longer bonds may be left out.", "The remaining notes are on the crystal's structure and ground state.", "The gap in r²SCAN is typically 20 to 30% too narrow, by our tests."], "caution": "Some of these results are doubtful; see the notes after them.", "values": {"host_band_gap_eV": 5.43, "stable_charges": [0, -1], "further_charges_may_be_stable": true, "transition_levels": [{"charges": "0/-1", "above_valence_band_eV": 1.14, "below_conduction_band_eV": 4.29}]}, "structure": {"cell": {"a": 7.904, "c": 6.739}, "sites": [["Ga", "9b", 0.1299, 0.8701, 0], ["P", "3a", 0, 0, 0.5894], ["O", "3a", 0, 0, 0.8238], ["O", "9b", 0.207, 0.793, 0.772], ["O", "9b", 0.2265, 0.7735, 0.1965]], "relaxed_in": "r²SCAN", "starting_structure": "a measured one from the Crystallography Open Database"}, "ground_state": {"method": "r²SCAN", "program": "our DFT code", "energy_above_hull_meV_per_atom": 0, "magnetic_order": "none"}, "notes_on_the_results": {"notes": ["VASP then ran HSE06 on two of the defect's structures and on the perfect cell, with the atoms held. Those are the states that were stable in r²SCAN or might become so, and the hybrid hasn't tested any other charge. The valence-band top is the perfect cell's highest level, moved by r²SCAN's step from its k-point to the true top, and the gap of 5.4 eV is HSE06's by our DFT code.", "As the Fermi level rises through the gap, the defect's charge goes from 0 to −1. (0/−1) lies 1.14 eV above the valence-band top and 4.29 eV below the conduction-band bottom. No positive state was found to be stable in the gap (but no starting structure put a second hole into the first one's distortion).", "Counting from the valence-band top, the study from r²SCAN's energies, in the same gap, has (0/−1) at 1.87 eV. That study's energy at a charge of 0 isn't plain r²SCAN's, whose self-interaction tends to spread a carrier. The trapped hole's energy is taken from its orbital, as calculated in the same structure without that carrier.", "At a charge of −1, it has 5 O at 1.92 to 2.15 Å, where Ga had 5 O at 1.86 to 2.14 Å. At a charge of 0, with one unpaired electron and 82% of the atoms' spin on one O, it has 5 O at 1.90 to 2.10 Å, where Ga had 5 O at 1.86 to 2.14 Å.", "With self-interaction taken out, the study in r²SCAN traps a hole 1.87 eV from the valence-band top, at a charge of 0. Methods can differ by half an eV or more on such a carrier, even on one structure.", "At a charge of +1, r²SCAN's own state would be stable. It is left out, since this method can't put a further hole's energy on the same footing as the trapped first one's, so the defect may well turn positive.", "HSE06 often makes so wide a gap too narrow, by a few tenths of an eV or, in the widest, by over 2 eV, so levels may lie further from one edge or both than is given, and one just inside the true gap may be missed."]}, "run_times": {"this_property": ["Our DFT code, r²SCAN single point (11 atoms, 100 k-points): 9 s on 4 vCPUs (AMD EPYC).", "Our DFT code, HSE06 single point with band energies (11 atoms, 54 k-points, bands at 3 k-points): 27 s on 16 vCPUs (AMD EPYC).", "Our DFT code, r²SCAN single point with band energies (11 atoms, 160 k-points, bands at 4 k-points): 14 s on 4 vCPUs (AMD EPYC).", "Our DFT code, r²SCAN DFPT Γ-point phonons, permittivity and Born charges with their ground state (11 atoms, 100 k-points, further k-points of its own for the field's response): 19 s on 16 vCPUs (AMD EPYC).", "pydefect, finite-size charge corrections, 20 runs: 2 to 4 s each on 4 vCPUs, summing to 53 s.", "Its runs, timed or not, include those on the perfect crystal, and the semilocal search for the defect's structures."]}}